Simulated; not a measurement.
{"material": "amorphous Si₂₉As₂₇Ge₉Se₃₅", "nominal_atomic_percent": {"As": 27.0, "Ge": 9.0, "Se": 35.0, "Si": 29.0}, "how_its_cells_were_made": "A learned potential (a NEP) cooled 6 melts of about 100 atoms (starting temperature 1200 K) at 0.7 K/ps, under 0.3 GPa, and another, PET-MAD, annealed them. VASP, in r²SCAN+rVV10 without spin, then relaxed each glass's atoms and volume at 0 K. The melts were cooled under a load, which was chosen to bring six trial glasses near their measured densities. So fast a quench leaves more disorder than a real glass has, and the composition may really crystallise or unmix.", "cell": "Number 1 of 6. One cell's values scatter about the glass's.", "atoms_in_the_cell": {"As": 26, "Ge": 9, "Se": 34, "Si": 28}, "structure": {"method": "A learned potential's quench, last relaxed in r²SCAN+rVV10 by our DFT code.", "cubic_cell_side_angstrom": 13.96, "positions_angstrom": {"As": [[8.75, 11.38, 13.16], [3.97, 10.21, 1.78], [7.99, 5.02, 6.22], [11.12, 11.05, 12.61], [8.97, 13.79, 12.93], [2.76, 11.52, 5.51], [13.29, 9.91, 8.5], [5.35, 7.7, 10.33], [6.98, 0.52, 0.27], [8.8, 7.36, 6.06], [11.06, 12.99, 1.77], [5.66, 6.85, 3.55], [1.27, 6.52, 9.4], [4.32, 7.92, 7.16], [8.11, 7.97, 9.51], [3.16, 7.14, 13.41], [1.84, 10.32, 8.5], [0.9, 12.89, 2.05], [9.1, 13.76, 3.16], [3.82, 8.45, 3.47], [4.5, 4.31, 8.87], [5.31, 2.15, 5.66], [0.6, 8.38, 5.74], [0.94, 4.62, 6.75], [11.43, 0.86, 11.03], [7.26, 2.07, 10.23]], "Ge": [[3.0, 7.48, 10.92], [13.06, 1.09, 12.86], [13.95, 8.47, 10.39], [5.61, 4.39, 6.7], [1.74, 7.07, 3.94], [9.28, 4.16, 8.13], [7.73, 10.76, 10.89], [12.59, 3.06, 5.85], [12.78, 13.37, 3.67]], "Se": [[5.59, 4.8, 12.48], [11.2, 7.95, 0.86], [12.49, 9.89, 3.42], [0.33, 10.04, 0.05], [7.11, 12.82, 2.0], [3.17, 10.96, 12.33], [10.24, 2.76, 0.8], [0.49, 3.05, 12.53], [12.14, 0.99, 7.29], [8.53, 9.69, 2.92], [7.24, 8.17, 13.59], [6.95, 3.01, 2.84], [10.0, 2.35, 4.92], [9.37, 5.46, 11.89], [12.5, 3.88, 9.8], [12.22, 5.62, 4.29], [11.87, 6.67, 7.75], [4.29, 12.91, 4.18], [13.19, 1.93, 2.73], [5.93, 12.47, 10.94], [10.28, 9.16, 9.28], [8.31, 1.98, 8.09], [3.18, 2.27, 2.21], [4.43, 0.87, 7.56], [3.98, 1.5, 11.44], [0.62, 6.89, 1.87], [6.41, 10.3, 5.4], [1.58, 1.33, 5.2], [1.17, 1.31, 9.17], [9.07, 5.62, 2.73], [9.16, 12.49, 9.48], [13.15, 12.07, 9.55], [0.96, 13.58, 12.57], [12.39, 7.41, 11.8]], "Si": [[11.62, 4.34, 7.74], [2.46, 5.01, 5.0], [8.46, 1.62, 1.77], [10.57, 8.69, 2.93], [11.82, 1.1, 0.99], [1.67, 1.44, 11.36], [7.32, 8.4, 4.47], [8.34, 5.56, 9.84], [3.2, 2.78, 4.47], [10.7, 8.96, 11.53], [10.29, 6.81, 4.24], [2.57, 9.42, 13.95], [8.73, 7.68, 11.87], [12.85, 1.67, 9.28], [4.46, 6.13, 5.58], [11.22, 12.46, 10.69], [5.0, 2.06, 9.44], [7.75, 13.78, 10.9], [2.66, 11.74, 3.12], [5.43, 7.1, 12.61], [2.01, 8.05, 7.69], [6.01, 5.41, 10.3], [2.07, 9.63, 10.79], [8.63, 3.88, 4.15], [4.24, 9.62, 5.51], [13.24, 8.72, 1.57], [13.43, 6.34, 6.15], [1.4, 1.01, 2.93]]}}, "density": {"method": "The volume that VASP's r²SCAN+rVV10 gave after the learned potential's quench.", "known_error": "It was about 4% under the measured density in 32 chalcogenide glasses and films.", "g_per_cm3": 3.71}, "thermal_conductivity": {"method": "Calculated by the harmonic theory of Allen and Feldman, in r²SCAN+rVV10 without spin, by our plane-wave PAW DFT code. That relaxed the cell's atoms again at its volume, to 0.003 eV/Å, and found its force constants by perturbation theory, at 300 eV and Γ. They were interpolated to 4×4×4 wavevectors, with the long-ranged forces of the Born charges. A mode's diffusivity sums its couplings to the others by the heat flux, and we gave that sum's delta function a Gaussian's standard deviation of 0.57 meV, which is four spacings of the lower half of the modes. The modes have Bose–Einstein statistics, and the structure is frozen at every temperature. Anharmonicity, the long free paths of sound waves, any electrons' heat and a film's interfaces are left out.", "known_error": "It usually reads low, and it failed its check on changes. For about 35 chalcogenide glasses and films at room temperature, it gave a median of about 0.75 of the measured value, and 0.6 to 1.15 for eight in ten. Most bulk selenides read about 0.7, as did Ge₂Sb₂Te₅, the best-measured film, while one laboratory's films and two Te-rich glasses mostly read high. It followed the changes among bulk Ge–Ga–Se glasses, but among like tellurides it did worse than assuming none. Other temperatures are unchecked, and many such glasses soften or crystallise below 600 K.", "at_300_k_w_per_m_k": 0.182, "along_x_y_and_z_at_300_k_w_per_m_k": [0.231, 0.152, 0.163], "by_temperature_w_per_m_k": {"100 K": 0.153, "150 K": 0.168, "200 K": 0.175, "250 K": 0.179, "300 K": 0.182, "400 K": 0.185, "500 K": 0.186, "600 K": 0.187}}, "dielectric_response": {"method": "Perturbation theory in r²SCAN+rVV10 by our DFT code, on one shifted k-point, with the ions' part from the harmonic modes at Γ. One soft mode can dominate that part in a cell.", "known_error": "These weren't checked against measurements, and defect levels in a quenched cell's gap can inflate them. In 99 chalcogenide cells the electronic constant was a median 6% above that of a method in VASP, and the static one 9%. In this cell, the program warned that the k-points may be too few for this response.", "electronic_dielectric_constant": 7.72, "static_dielectric_constant": 10.2, "mean_born_charges_e": {"As": -0.42, "Ge": 1.41, "Se": -1.45, "Si": 1.7}}, "run_times": ["r²SCAN+rVV10 relaxation, perturbation theory with a field and Allen–Feldman sums in our DFT code (97 atoms): 680 s on 16 vCPUs (AMD EPYC)."]}